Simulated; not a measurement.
{"material": "amorphous Si₆₆Y₂₃P₁₁ oxide", "nominal_atomic_percent": {"O": 65.99, "P": 3.74, "Si": 22.45, "Y": 7.82}, "how_its_cells_were_made": "The learned potential PET-MAD-S 1.6 cooled 6 melts of about 101 atoms (starting temperature 3900 to 4300 K) at 85 to 95 K/ps, with its pressure corrected to DFT's, to 45% of their starting temperature, and then to 300 K in a few ps. VASP, in r²SCAN+rVV10 without spin, then relaxed each glass's atoms and volume at 0 K. Springs kept the hot anions from pairing. So fast a quench leaves more disorder than a real glass has, and the composition may really crystallise or unmix.", "cell": "Number 4 of 6. One cell's values scatter about the glass's.", "atoms_in_the_cell": {"O": 68, "P": 4, "Si": 23, "Y": 8}, "structure": {"method": "A learned potential's quench, last relaxed in r²SCAN+rVV10 by our DFT code.", "cubic_cell_side_angstrom": 11.269, "positions_angstrom": {"O": [[3.23, 1.77, 4.28], [4.15, 0.38, 0.82], [8.9, 6.13, 0.61], [5.48, 2.74, 11.1], [6.82, 0.63, 1.12], [3.27, 4.76, 4.77], [7.33, 3.38, 3.3], [6.52, 4.95, 10.25], [11.03, 2.68, 6.75], [10.38, 8.71, 3.75], [2.11, 10.52, 7.67], [7.34, 1.22, 9.9], [6.18, 9.83, 2.78], [3.81, 3.56, 2.17], [7.89, 9.1, 11.07], [0.52, 8.85, 5.94], [7.4, 7.66, 2.36], [6.71, 9.85, 8.82], [1.77, 11.26, 3.01], [9.95, 1.2, 11.23], [7.67, 8.84, 4.55], [4.32, 5.09, 0.29], [9.69, 10.64, 5.21], [3.1, 8.16, 6.3], [0.04, 7.07, 7.72], [10.56, 4.98, 10.31], [9.47, 8.09, 6.21], [6.8, 5.68, 7.71], [8.8, 4.39, 6.55], [9.32, 1.68, 2.56], [10.97, 10.32, 1.03], [9.04, 5.91, 3.71], [7.97, 2.88, 0.57], [3.17, 6.09, 2.27], [3.1, 10.55, 5.25], [1.07, 2.92, 2.9], [5.47, 7.79, 4.02], [0.43, 10.92, 9.7], [10.73, 4.15, 4.79], [10.28, 3.62, 1.3], [0.9, 0.86, 5.2], [1.39, 4.28, 0.61], [6.41, 0.79, 7.48], [8.68, 6.2, 9.38], [2.76, 10.19, 10.42], [1.83, 8.22, 3.65], [5.25, 9.44, 10.99], [1.8, 8.43, 8.93], [5.48, 5.22, 2.59], [7.27, 3.15, 8.19], [1.54, 3.79, 9.33], [9.0, 2.19, 5.09], [4.17, 4.17, 9.14], [6.22, 3.91, 5.85], [10.54, 9.53, 7.95], [2.77, 3.22, 7.06], [9.03, 1.12, 7.87], [6.33, 7.45, 9.68], [0.14, 6.57, 4.9], [1.16, 1.25, 0.45], [4.74, 0.23, 9.46], [7.15, 0.81, 3.71], [4.66, 10.07, 7.23], [0.16, 5.43, 2.64], [10.43, 7.55, 10.63], [2.4, 5.79, 7.83], [8.69, 10.37, 2.42], [1.44, 6.27, 10.1]], "P": [[4.13, 5.03, 1.85], [9.68, 6.25, 10.57], [6.64, 8.47, 3.4], [10.77, 8.38, 7.06]], "Si": [[7.04, 6.11, 9.24], [0.94, 4.79, 10.43], [7.24, 11.05, 2.43], [4.24, 10.72, 10.82], [8.15, 2.1, 3.72], [0.06, 0.23, 11.22], [5.6, 10.88, 8.23], [0.52, 8.08, 4.45], [5.11, 4.18, 10.44], [3.21, 9.71, 6.63], [0.47, 4.01, 1.93], [9.43, 2.3, 1.0], [6.82, 1.83, 0.01], [1.75, 10.02, 9.2], [1.5, 6.91, 8.61], [7.22, 4.26, 7.02], [2.76, 4.21, 8.28], [9.83, 3.34, 5.93], [9.21, 9.15, 4.92], [10.54, 5.56, 3.99], [7.58, 1.56, 8.32], [2.3, 0.42, 4.48], [6.58, 8.99, 10.18]], "Y": [[9.37, 8.64, 1.11], [2.73, 1.61, 1.77], [1.63, 3.25, 5.24], [3.44, 6.94, 4.45], [10.81, 0.42, 7.05], [10.81, 11.21, 3.18], [4.9, 3.45, 4.31], [7.65, 5.3, 2.22]]}}, "density": {"method": "The volume that VASP's r²SCAN+rVV10 gave after the learned potential's quench.", "known_error": "It was 4% from the measured density (root mean square) in 45 oxide glasses and dense films.", "g_per_cm3": 2.98}, "thermal_conductivity": {"method": "Calculated by the harmonic theory of Allen and Feldman, in r²SCAN+rVV10 without spin, by our plane-wave PAW DFT code. That relaxed the cell's atoms again at its volume, to 0.003 eV/Å, and found its force constants by perturbation theory, at 500 eV and Γ. They were interpolated to 4×4×4 wavevectors, with the long-ranged forces of the Born charges. A mode's diffusivity sums its couplings to the others by the heat flux, and we gave that sum's delta function a Gaussian's standard deviation of 1.4 meV, which is four spacings of the lower half of the modes. The modes have Bose–Einstein statistics, and the structure is frozen at every temperature. Anharmonicity, the long free paths of sound waves, any electrons' heat and a film's interfaces are left out.", "known_error": "It usually reads low, and it failed its check on films. For about 55 bulk oxide glasses at room temperature, it gave a median 0.8 of the measured value, and 0.65 to 1.1 for eight in ten. About a quarter of those were measured as diffusivities, which we multiplied by our own heat capacities. For 19 oxide and nitride films the median was 0.8 too, but that range was 0.5 to 1.6, and it predicted the changes between one laboratory's films no better than assuming none. In–Zn and In–Ga–Zn oxides read 0.45 to 0.75, and no oxide of Hf or Zr could be checked. Other temperatures are nearly unchecked, and the cold values can be much lower still, as Si₃N₄'s was at 100 K.", "at_300_k_w_per_m_k": 0.707, "along_x_y_and_z_at_300_k_w_per_m_k": [0.708, 0.719, 0.694], "by_temperature_w_per_m_k": {"100 K": 0.375, "150 K": 0.505, "200 K": 0.594, "250 K": 0.658, "300 K": 0.707, "400 K": 0.776, "500 K": 0.82, "600 K": 0.85}}, "dielectric_response": {"method": "Perturbation theory in r²SCAN+rVV10 by our DFT code, on a shifted 2×2×2 mesh, with the ions' part from the harmonic modes at Γ. One soft mode can dominate that part in a cell.", "known_error": "These weren't themselves checked against measurements. In 356 oxide cells both constants were a median 2% above those of a method in VASP, whose static constant erred by about 25% against measured oxides. That one was 1.6 to 1.8 times too high for five of nine films with much La or Zr, and only 0.4 to 0.6 of the four highest measured constants, those of Nb₂O₅, SrTa₂O₆, LaLuO₃ and a bismuth borate.", "electronic_dielectric_constant": 2.55, "static_dielectric_constant": 6.52, "mean_born_charges_e": {"O": -1.73, "P": 3.52, "Si": 3.24, "Y": 3.6}}, "run_times": ["r²SCAN+rVV10 relaxation, perturbation theory with a field and Allen–Feldman sums in our DFT code (103 atoms): 554 s on 16 vCPUs (AMD EPYC)."]}